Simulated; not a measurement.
{"film": "amorphous TeO₂", "guest": "Bi", "charge": "+3", "method": "Plane-wave PAW DFT in our DFT code, at Γ, in fixed periodic cells with one added atom of the guest. Many starts were proposed by a learned potential, and r²SCAN found every structure here, with a cutoff of 330 eV, coarse grids and a held total spin. Energies are single points at those structures, with a free spin and the program's search for lower electronic states, in r²SCAN, r²SCAN+rVV10 and PBEsol at 570 eV, and in HSE06 and DD-PBE0 at 510 eV. (The cutoffs are smooth, and the program's warnings quote their upper ends, 10% higher.) Another method may prefer another site, spin or path than r²SCAN's. DD-PBE0 is PBE0 with 1/ε∞ of exact exchange, here 0.22. A full shell with a wide gap was tested for a magnetic state only in r²SCAN. There is no spin–orbit coupling, and no thermal or zero-point term. A cell's highest filled and lowest empty Kohn–Sham levels are given where they lie at the guest, shifted for its images, which can put them outside the gap.", "cells": "The film is modelled by 6 periodic cells, with no surface, which were chosen from 8 for a low energy and a wide gap. First the learned potential PET-MAD-S 1.6 quenched them from the melt at a median rate of about 50 K/ps, with springs to keep hot anions from pairing. r²SCAN, in an earlier build of our DFT code, then aged each by keeping whichever of over 100 local disturbances lowered it, and r²SCAN+rVV10 relaxed it to zero stress. This record uses 2 of them.", "check_against_measurements": "This film and charge haven't been checked. In the method's main check, which it missed, singly charged ions' barriers in SiO₂ and As₂Se₃ were about a quarter too low. Six looser comparisons were from 56% too low to 31% too high, and four disputed or doubtful measurements were missed by factors of 2 to 9.", "known_errors": "Cells' barriers scatter by a median 21% of their mean. A missed chain leaves a barrier too high, and a missed site too low. Searched twice as hard from another seed, 11 barriers under 2.8 eV moved by a mean of 7% (37% at worst). Higher ones are usually too high: 11 moved by a mean of 12% (39% at worst), mostly downwards. The RPA, at r²SCAN's structures, differed from 113 full shells' barriers by a mean of 4%, and VASP's r²SCAN from 14 barriers by 1%. In cells four times as large, 9 barriers at charge +1 moved by a mean of 1.4%, and 3 other saddles weren't found again. Real films have rarer and deeper traps, and other defects, than a few small cells do.", "film_alone": {"atoms_in_a_cell": {"O": 68, "Te": 34}, "density_g_per_cm3": 5.61, "r²SCAN_permittivity_at_Γ_as_a_median_of_three_cells": {"static": 24.56, "optical": 4.49}, "gap_at_Γ_eV": {"r²SCAN": 3.12, "r²SCAN+rVV10": 3.09, "PBEsol": 2.74, "HSE06": 3.91, "DD-PBE0": 4.42}}, "definitions": "A cell's barrier is the highest top on the lowest chain of hops found that takes the guest from its lowest site to a site at least 10 Å away, and counts from the lowest site. The search, in r²SCAN, pulled the guest from the low sites in many directions, ran elastic bands between some of them, converged the saddles that mattered, and relaxed to both sides of each. The other methods were run only at the first site and r²SCAN's one or two highest tops, so they can miss their own highest. It's that atom's own barrier, with no field and no other defect. The charge is the whole cell's, and the barrier has no correction for its images. The film's strain energy is that of its atoms as they stand, with the guest taken away, over the untouched film. Its lasting change compares the last site with the first, each emptied and relaxed. Two of the film's atoms count as bonded up to 0.33 Å over their covalent radii's sum, unless both are Si, Ge, B or P and they share two or more N, O or C neighbours. A bond is listed as broken or made only if their distance also changes by over 0.5 Å, and a metal's contacts with metals, Si or Ge aren't listed.", "this_charge's_mean_energy_over_the_stablest_at_mid-gap_eV": {"r²SCAN": 0.0, "HSE06": 0.0}, "mean_barrier_eV": {"r²SCAN": 3.12, "r²SCAN+rVV10": 3.1, "PBEsol": 3.04, "HSE06": 3.25, "DD-PBE0": 3.23}, "methods_spread_percent_of_r²SCAN's": 7, "methods_agree_on_the_cells'_order": true, "rates": {"about": "log₁₀ of the rate a second of such a move, from each method's mean barrier, with an assumed prefactor of 10¹³ a second, no field, and the film and the charge unchanged. An error of 0.2 eV is 1.5 powers of ten at 400 °C.", "100 °C": {"r²SCAN": -29.1, "r²SCAN+rVV10": -28.9, "PBEsol": -28.1, "HSE06": -30.9, "DD-PBE0": -30.6, "r²SCAN's_slowest_and_fastest_cells": [-35.8, -22.4]}, "400 °C": {"r²SCAN": -10.4, "r²SCAN+rVV10": -10.2, "PBEsol": -9.8, "HSE06": -11.3, "DD-PBE0": -11.2, "r²SCAN's_slowest_and_fastest_cells": [-14.1, -6.6]}}, "by_cell": {"cell 1": {"search": "11 paths that a learned potential proposed, 338 pulls (126 of them drawing together atoms of the film that had lost a bond) and 10 bands met 239 sites and 51 converged saddles, in 21,886 force calls, of which the last 5,045 gained little or nothing. It had gone on from a lower site that was found after it first ended.", "barrier_eV": {"r²SCAN": 2.62, "r²SCAN+rVV10": 2.61, "PBEsol": 2.78, "HSE06": 2.7, "DD-PBE0": 2.71}, "r²SCAN": {"lowest_site": {"film's_bonds_changed": {"broken": {"Te–O": 30}, "made": {"Te–O": 34}}, "neighbours_Å": "O 2.09, O 2.24, O 2.25, O 2.29, O 2.63, Te 3.25", "guest's_Bader_charge_e": 1.95, "cell's_moment_μB": 0, "film's_strain_energy_eV": 3.98, "atoms_within_3.6_Å_of_the_guest_xyz": "O -1.56 0.50 1.29; O -1.41 0.23 -1.72; O 0.79 -1.65 1.32; O -0.64 -2.06 -0.77; O 2.06 0.67 1.48; O -0.85 2.86 -0.38; Te 2.31 -0.54 -2.22; O 1.74 2.88 0.23; Te -1.31 -1.20 -2.93; Te 1.15 2.52 2.09; O 0.58 -1.15 -3.22; Te 2.40 -1.01 2.34; Te 0.38 -3.52 -0.11; O 1.76 1.12 -2.93"}, "highest_top": {"distance_from_the_lowest_site_Å": 1.1, "film's_bonds_changed_since_then": {"broken": {"Te–O": 13}, "made": {"Te–O": 11}}, "neighbours_Å": "O 2.17, O 2.30, O 2.31, O 2.46, O 2.55", "guest's_Bader_charge_e": 1.95, "cell's_moment_μB": 0, "lowest_empty_level": {"over_the_film's_valence_edge_eV": 2.1, "share_on_the_guest": 0.33}, "film's_strain_energy_eV": 4.52, "atoms_within_3.6_Å_of_the_guest_xyz": "O -1.30 1.21 1.25; O -0.58 -1.40 -1.73; O 1.83 1.36 0.37; O -1.21 1.01 -1.89; O 1.12 -2.27 0.32; Te 1.38 -2.71 -1.45; Te 2.85 -0.31 1.82; Te -1.42 -1.20 2.86; Te -1.25 -0.44 -3.31"}, "hops": [{"top_eV": 2.62, "top_is": "the highest point of a pull or a band, as no saddle converged", "neighbours_at_the_top_Å": "O 2.17, O 2.30, O 2.31, O 2.46, O 2.55", "next_site_eV": 1.38, "neighbours_there_Å": "O 2.10, O 2.10, O 2.12, Te 3.16", "guest_moves_Å": 2.4, "film's_largest_move_Å": 1.9, "lesser_sites_passed": 1}, {"top_eV": 2.27, "neighbours_at_the_top_Å": "O 2.13, O 2.17, O 2.23, O 2.26, Te 3.12, Te 3.31", "next_site_eV": 1.06, "neighbours_there_Å": "O 2.14, O 2.24, O 2.26, O 2.29, O 2.50, Te 3.44", "guest_moves_Å": 3.8, "film's_largest_move_Å": 3.0, "lesser_sites_passed": 4}, {"top_eV": 2.07, "neighbours_at_the_top_Å": "O 2.17, O 2.18, O 2.27, O 2.34, O 2.61", "next_site_eV": 0.03, "neighbours_there_Å": "O 2.16, O 2.34, O 2.35, O 2.36, O 2.36, O 2.62, O 2.63", "guest_moves_Å": 1.9, "film's_largest_move_Å": 1.7, "lesser_sites_passed": 3}, {"top_eV": 1.55, "neighbours_at_the_top_Å": "O 2.15, O 2.16, O 2.31, O 2.40, O 2.52", "next_site_eV": 1.0, "neighbours_there_Å": "O 2.13, O 2.17, O 2.19, O 2.47, O 2.59", "guest_moves_Å": 1.9, "film's_largest_move_Å": 2.0, "lesser_sites_passed": 1}, {"top_eV": 1.52, "neighbours_at_the_top_Å": "O 2.18, O 2.25, O 2.29, O 2.43, O 2.67, O 2.73", "next_site_eV": 0.03, "neighbours_there_Å": "O 2.16, O 2.34, O 2.35, O 2.36, O 2.36, O 2.62, O 2.62", "guest_moves_Å": 1.9, "film's_largest_move_Å": 1.8, "lesser_sites_passed": 1}, {"top_eV": 2.1, "neighbours_at_the_top_Å": "O 2.09, O 2.11, O 2.23, O 2.48", "next_site_eV": 1.44, "neighbours_there_Å": "O 2.09, O 2.14, O 2.34, O 2.38, O 2.73, Te 3.19", "guest_moves_Å": 5.6, "film's_largest_move_Å": 3.3, "lesser_sites_passed": 4}], "film's_bonds_changed_at_the_end": {"broken": {"Te–O": 18, "Te–Te": 1}, "made": {"Te–O": 19}}, "lasting_change_in_the_film_eV": -0.48}}, "cell 2": {"search": "16 paths that a learned potential proposed, 1037 pulls (463 of them drawing together atoms of the film that had lost a bond) and 16 bands met 633 sites and 99 converged saddles, in 68,134 force calls, of which the last 14,713 gained little or nothing. It had gone on from a lower site that was found after it first ended.", "barrier_eV": {"r²SCAN": 3.62, "r²SCAN+rVV10": 3.59, "PBEsol": 3.3, "HSE06": 3.8, "DD-PBE0": 3.76}, "r²SCAN": {"lowest_site": {"film's_bonds_changed": {"broken": {"Te–O": 17}, "made": {"Te–O": 12}}, "neighbours_Å": "O 2.14, O 2.20, O 2.22, O 2.55, O 2.58", "guest's_Bader_charge_e": 2.07, "cell's_moment_μB": 0, "film's_strain_energy_eV": 3.73, "atoms_within_3.6_Å_of_the_guest_xyz": "O -0.50 1.24 1.67; O -1.65 -1.29 0.69; O 1.42 -0.79 1.51; O -0.47 2.30 -1.01; O -2.27 0.43 -1.14; O 1.80 -1.52 -1.90; O 1.93 2.58 -0.45; O -0.49 -0.24 -3.43; Te -3.39 -1.03 -0.06; Te -2.34 2.30 -1.37"}, "highest_top": {"distance_from_the_lowest_site_Å": 5.8, "film's_bonds_changed_since_then": {"broken": {"Te–O": 13}, "made": {"Te–O": 15}}, "neighbours_Å": "O 2.04, O 2.07, O 2.57, Te 3.34", "guest's_Bader_charge_e": 1.89, "cell's_moment_μB": 0, "lowest_empty_level": {"over_the_film's_valence_edge_eV": 1.76, "share_on_the_guest": 0.44}, "film's_strain_energy_eV": 5.71, "atoms_within_3.6_Å_of_the_guest_xyz": "O -0.43 -1.78 0.89; O -1.52 0.80 1.16; O 2.24 -1.26 -0.13; O 1.66 0.03 2.37; O -2.67 0.63 -1.32; O -0.31 1.68 -2.57; Te 2.60 1.77 -1.13; Te -2.61 2.17 0.38; Te 1.77 -2.69 -1.25; Te -1.83 -1.83 2.38"}, "hops": [{"top_eV": 1.52, "neighbours_at_the_top_Å": "O 2.13, O 2.27, O 2.32, O 2.40, O 2.44", "next_site_eV": 0.67, "neighbours_there_Å": "O 2.12, O 2.19, O 2.21, O 2.57, O 2.67", "guest_moves_Å": 0.3, "film's_largest_move_Å": 2.8, "lesser_sites_passed": 4}, {"top_eV": 1.77, "neighbours_at_the_top_Å": "O 2.20, O 2.25, O 2.26, O 2.28", "next_site_eV": 0.61, "neighbours_there_Å": "O 2.18, O 2.26, O 2.30, O 2.51, O 2.64, O 2.67", "guest_moves_Å": 1.2, "film's_largest_move_Å": 1.8, "lesser_sites_passed": 6}, {"top_eV": 3.36, "neighbours_at_the_top_Å": "O 2.17, O 2.25, O 2.32, O 2.39", "next_site_eV": 2.22, "neighbours_there_Å": "O 2.19, O 2.21, O 2.25, O 2.35, O 2.58", "guest_moves_Å": 4.7, "film's_largest_move_Å": 3.0, "lesser_sites_passed": 6}, {"top_eV": 3.62, "neighbours_at_the_top_Å": "O 2.04, O 2.07, O 2.57, Te 3.34", "next_site_eV": 1.44, "neighbours_there_Å": "O 2.18, O 2.21, O 2.22, O 2.38, O 2.65", "guest_moves_Å": 5.3, "film's_largest_move_Å": 2.9, "lesser_sites_passed": 4}, {"top_eV": 2.91, "top_is": "the highest point of a pull or a band, as no saddle converged", "neighbours_at_the_top_Å": "O 2.24, O 2.24, O 2.24, O 2.25, O 2.59", "next_site_eV": 1.61, "neighbours_there_Å": "O 2.17, O 2.18, O 2.32, O 2.50, O 2.60, O 2.64", "guest_moves_Å": 1.1, "film's_largest_move_Å": 1.5, "lesser_sites_passed": 4}, {"top_eV": 3.2, "neighbours_at_the_top_Å": "O 2.08, O 2.13, O 2.43, O 2.56, O 2.69", "next_site_eV": 3.14, "neighbours_there_Å": "O 2.08, O 2.13, O 2.35, O 2.45, O 2.66, Te 3.22", "guest_moves_Å": 2.8, "film's_largest_move_Å": 1.4}], "film's_bonds_changed_at_the_end": {"broken": {"Te–O": 18}, "made": {"Te–O": 19}}, "lasting_change_in_the_film_eV": 0.68}}}, "doubts": ["Some of these results are doubtful; see the notes after them."], "notes_on_the_results": {"doubts": ["The highest top in cell 1 is the highest point of a pull or a band, as no saddle converged, so it's rough."]}, "run_times": ["further relaxations at one charge, in r²SCAN at the searches' cutoff, in our DFT code, 2 runs (103 atoms): 79 to 87 s each on one H100.", "a stretch of the search for hops, in r²SCAN at the searches' cutoff, in our DFT code, 10 runs (103 atoms): 15 to 4,223 s each on one H100.", "searches for saddles and their ends with a learned potential, and not DFT, 8 runs (103 atoms): 304 to 735 s each on one shared H100.", "saddles from proposed paths, in r²SCAN at the searches' cutoff, in our DFT code, 4 runs (103 atoms): 92 to 329 s each on one H100.", "relaxations of the film with the guest taken out, in r²SCAN at the searches' cutoff, in our DFT code, 4 runs (102 atoms): 384 to 647 s each on 4 vCPUs (AMD EPYC 9755).", "single points in r²SCAN, with the search for lower states, in our DFT code, 10 runs (102 to 103 atoms): 62 to 607 s each on 8 vCPUs (AMD EPYC 9755).", "bands that could complete a lower chain, in r²SCAN at the searches' cutoff, in our DFT code (103 atoms): 42 s on one H100.", "single points in r²SCAN, then r²SCAN+rVV10, then PBEsol, with the search for lower states, in our DFT code, 4 runs (103 atoms): 109 to 152 s each on 8 vCPUs (AMD EPYC 9755).", "single points in HSE06, then DD-PBE0, with the search for lower states, in our DFT code, 4 runs (103 atoms): 15 to 17 s each on one H100."]}